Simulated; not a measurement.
{"fragment": "TiCl2", "formula": "TiCl2", "face": "C54-TiSi₂(131)", "about": "Part of a network of reactions for the thermal atomic layer deposition of TiSi2 on itself. The slab was cut from the crystal at rev-vdW-DF2's lattice (a = 4.805, b = 8.267, c = 8.541 Å), and is 7.5 Å thick, with its lowest 50% of atoms held and Si and Ti outermost. In rev-vdW-DF2 its surface energy is 10% above that of the lowest face that was tried, (111), at chemical potentials midway between those of the film's equilibria with its two neighbouring solids. In rev-vdW-DF2's tests of this slab with Cl, CO and an adatom, a finer k-mesh than the energies' moved an energy of adsorption by up to 0.01 eV (0.8%), a wider cell (where the site was the same) by 0.008 eV (0.5%), and more held layers by 0.01 eV (0.7%), where the percentages are of those energies' mean size. By rev-vdW-DF2's static energies this ending would take up more Si even at the film's Si-poor limit, so a lone fragment here binds to a face that would probably be partly covered. The film is taken to be this form of the crystal, though it may grow in another, or be amorphous.", "method": "Plane-wave PAW DFT. rev-vdW-DF2 made the structures and vibrations, from starts that learned potentials proposed, and r²SCAN+rVV10, optB88-vdW and RPBE are single points on those structures. optB88-vdW is close kin to rev-vdW-DF2, so their agreement shows little, and RPBE has no dispersion, so it binds large fragments too weakly. A star marks what is adsorbed. Each fragment is alone in its cell on a clean face, where a film that grows is crowded and rough. Energies are electronic, with no zero-point energy unless they say so. The slab is Ti24Si48, with its lowest 36 atoms held, in a cell of 1.11 nm² by 22.5 Å, with a dipole correction. Its k-mesh is 2×2 shifted for structures and 3×3 shifted for energies, which are extrapolated from a Gaussian smearing of 0.2 eV. Each energy had a search for lower electronic states. rev-vdW-DF2's also tested for a magnet, and the other methods have spin only where it found one. Free molecules and solids were relaxed in rev-vdW-DF2 too, in cells and meshes of their own, and each method has one cutoff for them and the slab. Atoms count as bonded within 1.22 times the sum of their covalent radii plus 0.1 Å, and hollows of different stacking aren't told apart. Wavenumbers are with the slab held still, so by the reduced mass the stretch of a bond to one of its atoms is too low, by up to about half where that atom is much the lighter.", "search": "The learned potential PET-MAD relaxed 112 starts, which were made by docking it at random sites. It then tried 64 changes to the lowest. Another learned potential relaxed 144 more starts. DFT relaxed 2 of the proposed structures.", "known_errors": ["Against 9 binding energies of H, O and small molecules on Ru, Rh and Ir, derived from measurements, the mean absolute error was 0.33 eV (29% of the mean size) in rev-vdW-DF2, 0.49 (43%) in r²SCAN+rVV10, 0.33 (29%) in optB88-vdW and 0.29 (25%) in RPBE. In rev-vdW-DF2, all of them were too strong. RPBE's error is mostly that of NH₃ and two alkanes, which it binds too weakly or not at all. In rev-vdW-DF2, 7 differences between them of over 0.2 eV (0.61 on average) were 25% off, and 100% had the right sign. So rev-vdW-DF2 missed our pass mark (0.2 eV and 25%, with differences under 50% off and 85% right in sign). Trends between faces are barely tested. No measured case had a halogen, a precursor or a large ligand, or was on Mo or a compound.", "In all 26 whole reactions that were checked against tabulated enthalpies (of metal halides, carbonyls and RuO₄), all four methods put the way from the gaseous precursor to the film too far uphill, by a mean 1.6 to 1.9 eV a molecule (47% to 57% of the mean size). Their spread doesn't show this error, and how it's shared among the steps is unknown.", "A random 75 early fragments were searched again, about three times as hard and from another seed. In rev-vdW-DF2 that found a state over 0.1 eV lower (3% of a mean formation energy) in 6 of them, by at most 0.8 eV. The larger ones among them had had about 50 to 65 starts on PET-MAD, where later ones have 112."], "formation_energy_eV": {"reaction": "Ti(solid) + 2 HCl(g) → TiCl2* + H2(g)", "rev-vdW-DF2": -5.23, "r²SCAN+rVV10": -5.55, "optB88-vdW": -5.39, "RPBE": -4.47, "range": "1.08 eV, 21% of their mean size (0.32 eV without RPBE)", "signs": "agree"}, "in_rev-vdW-DF2": {"bonded": "Ti to 3 Si and 2 Ti; Cl to 1 Ti (×2)", "bonds_to_the_slab_Å": {"Ti1–Si(s)": [2.52, 2.55, 2.75], "Ti1–Ti(s)": [2.95, 2.99], "Cl2–Ti(s)": [2.44], "Cl3–Ti(s)": [2.45]}, "own_bonds_Å": {"Ti1–Cl2": 2.36, "Ti1–Cl3": 2.36}, "bader_charge_e": -0.0, "bader_charges_e": {"Ti1": 1.33, "Cl2": -0.66, "Cl3": -0.67}, "work_function_eV": {"clean": 4.38, "with_it": 4.5}, "d_band_centre_of_the_bonded_atoms_when_clean_eV": 0.95, "largest_move_of_a_slab_atom_Å": 0.12, "wavenumbers_cm-1": "72 78 104 152 184 189 206 309 348", "poses_and_their_eV_above_it_on_the_structures_mesh": [["Ti to 3 Si and 2 Ti; Cl to 1 Ti (×2)", 0.0], ["Ti to 2 Si and 3 Ti; Cl to 1 Ti (×2)", 0.33]], "structure_Å": "Ti1 0.00 0.00 1.52; Cl2 2.01 0.81 2.44; Cl3 -1.21 -1.81 2.43; Si(s) 0.88 -1.06 -0.60; Si(s) -1.84 0.19 -0.52; Si(s) -0.25 2.07 0.05; Ti(s) -1.29 -2.25 0.03; Ti(s) 2.38 0.93 0.04"}, "run_times": ["a search for a fragment's poses with the learned potential PET-MAD (75 atoms): 550 s on 16 vCPUs (Intel Xeon).", "relaxations with a learned potential, and not DFT (75 atoms): 15 s on one shared H100.", "rev-vdW-DF2 relaxation of a slab, 3 runs (72 to 75 atoms): 31 to 81 s each on 16 vCPUs (AMD EPYC).", "rev-vdW-DF2 single point on a slab, with a search for lower electronic states, 3 runs (72 to 75 atoms): 17 to 247 s each on 16 vCPUs (AMD EPYC, Intel Xeon).", "r²SCAN+rVV10 single point on a slab, with a search for lower electronic states, 2 runs (72 to 75 atoms): 89 to 97 s each on 16 vCPUs (AMD EPYC).", "optB88-vdW single point on a slab, with a search for lower electronic states, 2 runs (72 to 75 atoms): 28 to 41 s each on 16 vCPUs (AMD EPYC).", "RPBE single point on a slab, with a search for lower electronic states, 2 runs (72 to 75 atoms): 20 to 38 s each on 16 vCPUs (Intel Xeon).", "rev-vdW-DF2 force constants of an adsorbate by finite differences in the DFT code (75 atoms): 158 s on 16 vCPUs (AMD EPYC)."]}